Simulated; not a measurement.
{"formula": "Ca2Rh4SnGe3", "space_group": "P-4m2", "property": "relaxed structure and formation energy", "method": {"name": "r²SCAN", "program": "dft", "known_error": "On alloys and other crystals with few anions or none in our tests, it missed measured formation enthalpies by 0.05 eV per atom and volumes by 1.5% on average. Its competing phases and elements may have used any of our builds. Put on one zero, their energies agreed within 0.13 meV per atom in nine of ten, but about one magnetic run in fifty ended in another state."}, "notes": ["A learned potential took the relaxation's first steps, and DFT finished it. No distortion of lower symmetry was looked for, except any that an order of spins or orbitals brings, so the crystal may be unstable against one.", "The values with spin–orbit coupling rest on a further run, with no atom moved. All the others leave it out.", "The hull is built from a list of measured and predicted phases of these elements, in the same method. Most of those were relaxed by a learned potential and then loosely by DFT, which in a few left the potential's cell as it was.", "In our tests the cohesive energies of 22 transition metals missed by 0.4 eV per atom on average, and a compound carries its elements' errors in proportion.", "The states at the Fermi level are averaged over about 0.1 eV.", "A label such as Rh1 counts that element's sites, in the structure's order.", "The formation energy is relative to fcc Ca, fcc Rh, grey Sn and diamond Ge.", "Our list of phases has no other structure of this formula, so none was compared.", "r²SCAN puts grey tin, the reference for Sn, about 0.1 eV per atom too far below white tin, the metal (against the real difference in Mehl et al., arXiv:2010.07168). So a metal's formation energy can be about 0.1 eV too high for each Sn atom, as our fit to measured intermetallics also finds, with a wide scatter. That changes its energy above the hull only where elemental Sn is a competing phase."], "structure": {"cell": {"a": 4.234, "c": 10.363}, "sites": [["Ca", "2g", 0, 0.5, 0.2412], ["Rh", "1a", 0, 0, 0], ["Rh", "1b", 0.5, 0.5, 0], ["Rh", "2g", 0, 0.5, 0.6426], ["Sn", "1c", 0.5, 0.5, 0.5], ["Ge", "1d", 0, 0, 0.5], ["Ge", "2g", 0, 0.5, 0.8783]], "relaxed_in": "r²SCAN", "before_relaxation": {"source": "a calculated one from the Alexandria database", "space_group": "P-4m2", "cell": {"a": 4.291, "c": 10.359}, "sites": [["Ca", "2g", 0, 0.5, 0.2406], ["Rh", "1a", 0, 0, 0], ["Rh", "1b", 0.5, 0.5, 0], ["Rh", "2g", 0, 0.5, 0.6421], ["Sn", "1c", 0.5, 0.5, 0.5], ["Ge", "1d", 0, 0, 0.5], ["Ge", "2g", 0, 0.5, 0.8781]]}}, "values": {"formation_energy_eV_per_atom": -0.753, "energy_above_hull_meV_per_atom": 61, "cohesive_energy_eV_per_atom": 4.84, "band_gap_eV": 0.0, "states_at_fermi_level_per_eV_per_atom": 0.46, "unenhanced_sommerfeld_coefficient_mJ_per_K2_per_mol_of_atoms": 1.08, "density_g_per_cm3": 7.4, "volume_Å3_per_atom": 18.58, "magnetic_order": "none", "formation_energy_with_spin_orbit_eV_per_atom": -0.75, "band_gap_with_spin_orbit_eV": 0.0, "states_at_fermi_level_with_spin_orbit_per_eV_per_atom": 0.46, "dimensions_of_bonding": 3, "is_polar": false, "nearest_neighbours_Å": {"Rh–Ge": 2.44, "Rh–Sn": 2.58, "Ca–Rh": 3.23}, "neighbours": {"Ca": "8 Rh (4 at 3.23 and 4 at 3.28 Å), 6 Ge (4 at 3.24 and 2 at 3.42 Å) and 2 Sn at 3.42 Å [1 more Ge at 3.76 Å]", "Rh1 and Rh2": "4 Ge at 2.46 Å, 4 Rh at 2.99 Å and 4 Ca at 3.28 Å", "Rh3": "3 Ge (1 at 2.44 and 2 at 2.58 Å), 2 Sn at 2.58 Å and 4 Ca at 3.23 Å", "Sn": "4 Rh at 2.58 Å, 4 Ge at 2.99 Å and 4 Ca at 3.42 Å [distorted cuboctahedron]", "Ge1": "4 Rh at 2.58 Å, 4 Sn at 2.99 Å and 4 Ca at 3.42 Å [distorted cuboctahedron]", "Ge2": "5 Rh (1 at 2.44 and 4 at 2.46 Å) and 4 Ca at 3.24 Å [1 more Ca at 3.76 Å]"}, "shortest_distances_of_other_pairs_Å": {"Ge–Ge": 3.92}, "lowest_mixture_of_other_formulas": [{"formula": "CaRh2Ge2", "space_group": "I4/mmm", "share_of_atoms": 0.75, "formation_energy_eV_per_atom": -0.867, "structure_is_from": "the Materials Project"}, {"formula": "CaRh2Sn2", "space_group": "P4/nmm", "share_of_atoms": 0.25, "formation_energy_eV_per_atom": -0.658, "structure_is_from": "Alexandria"}], "energy_above_that_mixture_meV_per_atom": 61}, "notes_on_the_results": {"notes": ["No lower state came from starting with parallel or opposed spins."]}, "run_times": {"relaxation_and_ground_state": ["The learned potential PET-MAD, first guess at the structure, which DFT may not use (10 atoms): 14 s on 4 vCPUs (AMD EPYC).", "r²SCAN single point, 8 runs (10 atoms): from 13 s (196 k-points, light settings) to 38 s (196 k-points, spin-polarised, light settings) on 4 vCPUs (AMD EPYC), summing to 3.1 min.", "r²SCAN single point, 4 runs (20 atoms, spin-polarised, light settings): from 17 s (98 k-points) to 36 s (108 k-points) on 16 vCPUs (AMD EPYC), summing to 97 s.", "r²SCAN relaxation (10 atoms, 196 k-points, 5 steps): 26 s on 4 vCPUs (AMD EPYC).", "r²SCAN single point with band energies (10 atoms, 256 k-points, bands at 126 k-points): 14 s on 16 vCPUs (AMD EPYC).", "r²SCAN single point with density of states (10 atoms, 147 k-points, 1,176-point k-mesh for the density of states): 35 s on 4 vCPUs (AMD EPYC).", "r²SCAN+SOC single point with density of states (10 atoms, 147 k-points, 1,176-point k-mesh for the density of states): 51 s on 16 vCPUs (AMD EPYC).", "Together these used 61 vCPU-minutes."]}}